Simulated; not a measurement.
{"formula": "VCr2B2", "space_group": "P4/mbm", "property": "optical response and colour of a metal", "method": {"name": "r²SCAN", "program": "dft", "known_error": "In our tests on 21 metals, its reflectance near 633 nm missed the measured one by 4 percentage points in the median, but by 19 to 28 in copper, TiN and AuAl₂, and in an earlier test by 38 in VN."}, "notes": ["The spectrum is that of independent particles, without local fields or spin–orbit coupling. The free electrons' damping isn't calculated, but taken as 0.1 eV. The transitions between bands are smeared by 0.1 eV, and their lifetimes, which would smooth peaks and dips, are left out.", "A reflectance is a flat surface's at normal incidence, and the colour is that of its mirror reflection in daylight. They and ε are means over polarisations. The film is free-standing and has that mean ε, and the sunlight is AM1.5G. The sphere is far smaller than the wavelength, and a value for a range is a mean over photon energy.", "The lowest plasmon is taken as the first energy at which ε₁ rises through zero with an ε₂ under 2, or under 5 if that zero is sharp.", "The remaining notes are on the crystal's structure and ground state.", "r²SCAN puts the magnetic metals Cr, Fe and Co too low in energy beside many of their compounds, so one that has been made can seem unstable, most of all where that element is among its competing phases."], "values": {"unscreened_plasma_energy_of_free_electrons_eV": 4.26, "least_unscreened_plasma_energy_over_polarisations_eV": 4.13, "polarisation_of_plasmon_and_onset": "none, as they are those of the mean ε", "lowest_plasmon_eV": null, "interband_onset_eV": null, "reflectance_percent": {"450 nm": 54, "550 nm": 55, "633 nm": 57, "650 nm": 57}, "permittivity_at_633_nm": {"ε1": 4.7, "ε2": 27}, "interband_ε2": {"0.5 eV": 64, "0.75 eV": 42, "1 eV": 36, "1.25 eV": 30, "1.5 eV": 27, "2 eV": 27, "3 eV": 20, "5 eV": 14}, "colour_CIELAB": {"L*": 79, "a*": 2, "b*": 1, "C*": 2}, "sunlight_absorbed_by_an_opaque_piece_percent": 42, "daylight_through_a_10_nm_film_percent": 18, "width_of_hyperbolic_range_eV": 0.0, "absorption_of_a_small_sphere_in_water_um2_per_um3": {"400 to 700 nm": 11, "700 to 1350 nm": 4.2}, "mean_interband_ε2_from_800_to_2500_nm": 38}, "structure": {"cell": {"a": 5.616, "c": 2.886}, "sites": [["V", "2a", 0, 0, 0], ["Cr", "4h", 0.1776, 0.6776, 0.5], ["B", "4g", 0.387, 0.887, 0]], "relaxed_in": "r²SCAN", "starting_structure": "a calculated one from the Open Quantum Materials Database"}, "ground_state": {"method": "r²SCAN", "program": "dft", "energy_above_hull_meV_per_atom": 83, "magnetic_order": "none"}, "notes_on_the_results": {"notes": ["The free electrons' plasma energy is 4.26 eV (4.3 across c and 4.1 along c). The mean ε₁ first rises through zero at 1.11 eV, but with an ε₂ of 33 that is too damped to count as a plasmon. The mean ε has no plasmon up to 24 eV.", "The mean ε₂ of the transitions between bands is already over 1 at 0.3 eV, the lowest energy that is looked at, so no onset is given.", "At 633 nm, by axis, ε is 8.6 + 30i across c and −3.0 + 22i along c.", "The absorption of a small sphere of it in water has no strong, clear peak between 0.5 and 5 eV, but rises to 38 μm² per μm³ by 5 eV. The sphere's plasmon needs ε₁ near −3.5 and a small ε₂.", "From 2.71 eV to 3.55 eV, ε₁ is negative for one polarisation and positive for another, and that is the widest of several such stretches. But to count as hyperbolic it has to be larger in size than ε₂ in both, and no such range is 0.05 eV wide. Within that stretch it comes nearest at 2.96 eV, where ε is −1.6 + 20i across c and 5.4 + 21i along c."]}, "run_times": {"this_property": ["r²SCAN single point with independent-particle optics (10 atoms, 648 k-points, 324-point k-mesh for the optics, 112 bands, k·p interpolation between the k-points): 56 s on 4 vCPUs (AMD EPYC)."]}}